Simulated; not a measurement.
{"formula": "SrSn2Cl6·5H2O", "space_group": "C2/c", "property": "point defect", "of": {"defect": "Cl on O's site", "site": ["O", "8f", 0.1822, 0.0737, 0.3152]}, "method": {"name": "r²SCAN+rVV10 supercell at one k-point, searched from several starting structures in PBEsol, corrected for its size, and set against HSE06's band edges", "program": "VASP 6.6.1, with our DFT code for the band edges and the permittivity, and pydefect 0.10.1 for the correction"}, "notes": ["Charges from +1 to −1 were calculated, in a supercell of 96 atoms whose images lie 10.6 Å apart. There, at one mean-value k-point, away from Γ, VASP relaxed 13 defect structures with PBEsol, and then, with r²SCAN+rVV10, the best at each charge that the defect held. A relaxation stops, often at its first step in the second functional, once it is predicted to gain under 4 meV more in the first or 8 meV in the second, and that gain is counted. One that runs out of steps may have up to 50 meV left. The size correction (after Kumagai and Oba) uses a static permittivity of 9.8 to 15.2 by axis. Of three sites it is on the one that is lowest at a charge of +1, by 0.11 and 0.22 eV in PBEsol. Its other charges were started only there, and on another site its levels may differ.", "Only the nearest neighbours are listed, so longer bonds may be left out.", "The remaining notes are on the crystal's structure and ground state.", "The gap in r²SCAN+rVV10 is typically 20 to 30% too narrow, by our tests."], "caution": "Some of these results are doubtful; see the notes after them.", "structure": {"cell": {"a": 14.737, "b": 11.898, "c": 8.95, "beta": 115.77}, "sites": [["Sr", "4e", 0, 0.0076, 0.25], ["Sn", "8f", 0.1331, 0.3954, 0.9806], ["O", "4e", 0, 0.218, 0.25], ["O", "8f", 0.0757, 0.0911, 0.5627], ["O", "8f", 0.1822, 0.0737, 0.3152], ["H", "8f", 0.0573, 0.2673, 0.2741], ["H", "8f", 0.0567, 0.1702, 0.5439], ["H", "8f", 0.1489, 0.0936, 0.6241], ["H", "8f", 0.1861, 0.117, 0.2259], ["H", "8f", 0.2226, 0.1152, 0.4157], ["Cl", "8f", 0.0576, 0.3668, 0.5935], ["Cl", "8f", 0.1416, 0.1739, 0.9634], ["Cl", "8f", 0.1909, 0.3592, 0.3004]], "relaxed_in": "r²SCAN+rVV10", "starting_structure": "a calculated one from the Materials Project"}, "values": {"stable_charges": null, "transition_levels": null, "formation_energy_with_fermi_level_at_valence_band_top_eV": null, "formation_energy_with_fermi_level_in_mid_gap_eV": null}, "ground_state": {"method": "r²SCAN+rVV10", "program": "our DFT code", "energy_above_hull_meV_per_atom": 2, "magnetic_order": "none"}, "notes_on_the_results": {"notes": ["The band edges are HSE06's, by our DFT code, 4.8 eV apart. Aligned by the mean electrostatic potential, HSE06's valence-band top lies 0.34 eV below r²SCAN+rVV10's, and its conduction-band bottom 0.26 eV above r²SCAN+rVV10's, whose gap is 4.22 eV with the supercell's settings. These values leave out spin–orbit coupling, which narrows the ground state's gap by 0.09 eV. Unless it is said below, a deep level stays put while those edges move, so its depth changes by that edge's shift.", "The defect's levels aren't settled, since at a charge of +1 a run didn't finish or didn't settle, and at a charge of 0 the whole cell rearranged. Started from the same rearrangement, the perfect supercell gains nothing that matters in PBEsol, so the rearrangement is the defect's own, and reaches too far for this cell.", "The study goes on without counting those runs of the defect, so none of the numbers below is settled. As the Fermi level rises through the gap, the defect's charge goes from +1 to −1. (+1/−1) lies 2.25 eV above the valence-band top and 2.57 eV below the conduction-band bottom. It takes more than one electron at once (negative U), and there the charge 0 lies 0.81 eV higher with its hole self-trapped (and its self-interaction taken out).", "At a charge of +1, it has 2 H at 1.67 to 1.87 Å, where O had 2 H at 0.97 Å, and lies 0.3 Å off the site, and one H atom has moved 1.1 Å away from the defect's site. At a charge of −1, it has 1 H at 1.37 Å, where O had 2 H at 0.97 Å (of which 1 H is now 2.67 Å away), and lies 0.4 Å off the site, and one H atom has moved 2.1 Å away from the defect's site.", "Formation energy, not settled: 2.08 eV with the Fermi level in mid-gap (−0.01 eV at the valence-band top and −0.33 eV at the conduction-band bottom), with chemical potentials, counted from the elements at 0 K, of −1.41 eV for Cl and −2.52 eV for O, in equilibrium with solid SnCl₂ from the Materials Project, solid SnCl₂·2H₂O from the Materials Project, solid SnO₂ from the Materials Project and solid SnCl₄·5H₂O from the Materials Project. By these energies the crystal can't form from Cl₂, H₂ and O₂ at 1000 K and 1 bar (−1.20 eV for Cl, −0.71 eV for H and −1.10 eV for O), so, of the growths that its competing phases allow, the one that needs the least of those gases is taken, whether or not it is the best. Where the energy is below zero, the defect would form until it had moved the Fermi level. These energies put the crystal 2 meV per atom above its competing phases of other formulas, which is within the functional's error, so it is taken as level with them, which narrows the chemical potentials' range or fixes them.", "At a charge of +1, 0 and −1 at least one starting structure didn't settle, or rearranged the whole cell, and is left out.", "These further numbers aren't settled. A state at a charge of 0 isn't counted, since the whole cell rearranged. If it is counted, then by r²SCAN+rVV10's own states, at +1, 0 and −1, without the trapped one, the uncounted state at a charge of 0 misses being stable by 1.40 eV. The distortion that traps the hole costs 1.17 eV, so that its light would peak at 2.22 eV."], "on_the_method": {"known_error": "This sort of defect wasn't checked systematically, but donors' levels deeper than 0.1 eV were 0.4 eV from measured ones on average, and anion vacancies' 0.6 eV; formation energies were 0.5 eV off for Schottky and Frenkel pairs, nearly all in halides, and a like calculation of neutral oxygen vacancies was 0.8 eV off."}}, "run_times": {"this_property": ["Our DFT code, r²SCAN single point, 2 runs (48 atoms): 11 s (18 k-points) and 36 s (75 k-points) on 16 vCPUs.", "Our DFT code, r²SCAN single point with band energies, 3 runs (48 atoms, 18 k-points): from 26 s (bands at 45 k-points) to 37 s (bands at 75 k-points) on 16 vCPUs (AMD EPYC), summing to 93 s.", "Our DFT code, HSE06 single point with band energies (48 atoms, 12 k-points, bands at 4 k-points): 3.1 min on 32 vCPUs (AMD EPYC).", "Our DFT code, r²SCAN single point with band energies (48 atoms, 36 k-points, bands at 4 k-points): 13 s on 16 vCPUs (AMD EPYC).", "Our DFT code, r²SCAN DFPT Γ-point phonons, permittivity and Born charges with their ground state (48 atoms, 18 k-points, further k-points of its own for the field's response): 2.3 min on 16 vCPUs (AMD EPYC).", "pydefect, finite-size charge corrections, 22 runs: 2 to 4 s each on 4 vCPUs, summing to 55 s.", "Its runs, timed or not, include those on the perfect crystal, and any on an element, but not those behind its hull of competing phases."]}}